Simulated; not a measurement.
{"formula": "SrCa3O4", "space_group": "Pm-3m", "property": "point defect", "of": {"defect": "La on Sr's site"}, "method": {"name": "r²SCAN supercell at one k-point, searched from several starting structures in PBEsol, corrected for its size, and set against HSE06's band edges", "program": "VASP 6.6.1, with our DFT code for the band edges and the permittivity, and pydefect 0.10.1 for the correction"}, "notes": ["Charges from +1 to −1 were calculated, in a supercell of 64 atoms whose images lie 9.8 Å apart. There, at one mean-value k-point, away from Γ, VASP relaxed nine defect structures with PBEsol, and then, with r²SCAN, the best at each charge that the defect held. A relaxation stops, often at its first step in the second functional, once it is predicted to gain under 4 meV more in the first or 8 meV in the second, and that gain is counted. One that runs out of steps may have up to 50 meV left. The size correction (after Kumagai and Oba) uses a static permittivity of 18.2.", "The remaining notes are on the crystal's structure and ground state.", "The gap in r²SCAN is typically 20 to 30% too narrow, by our tests."], "caution": "Some of these results are doubtful; see the notes after them.", "structure": {"cell": {"a": 4.901}, "sites": [["Sr", "1a", 0, 0, 0], ["Ca", "3c", 0, 0.5, 0.5], ["O", "1b", 0.5, 0.5, 0.5], ["O", "3d", 0.5, 0, 0]], "relaxed_in": "r²SCAN", "starting_structure": "a calculated one from the Materials Project"}, "values": {"host_band_gap_eV": 5.03, "stable_charges": [1, 0], "transition_levels": [{"charges": "+1/0", "above_valence_band_eV": 5.0, "below_conduction_band_eV": 0.03, "kind": "shallow donor"}], "formation_energy_with_fermi_level_at_valence_band_top_eV": {"+1": -4.13, "0": 0.87}, "formation_energy_with_fermi_level_in_mid_gap_eV": -1.62, "growth_for_these_energies": {"favours_the_defect": "most", "chemical_potentials_from_elements_at_0_K_eV": {"La": -0.28, "Sr": 0.0}, "in_equilibrium_with": ["the phases into which the crystal would decompose, in its place", "elemental Sr", "solid SrO from the Materials Project", "solid La₂O₃ from the Materials Project"]}}, "ground_state": {"method": "r²SCAN", "program": "our DFT code", "energy_above_hull_meV_per_atom": 45, "magnetic_order": "none"}, "notes_on_the_results": {"notes": ["Aligned by the mean electrostatic potential, HSE06's valence-band top lies 0.77 eV below r²SCAN's, and its conduction-band bottom 0.37 eV above r²SCAN's, whose gap is 3.88 eV with the supercell's settings. Unless it is said below, a deep level stays put while those edges move, so its depth changes by that edge's shift.", "The level (+1/0) is shallow: no deeper state of its electron was found by a search that began in PBEsol, and a hydrogen-like model with a calculated band mass of 0.69 free-electron masses binds it by roughly 0.028 eV.", "At a charge of +1, it has 6 O at 2.40 Å, where Sr had 6 O at 2.45 Å.", "These energies put the crystal 45 meV per atom above its competing phases of other formulas, so it is taken as level with them, which narrows the chemical potentials' range or fixes them.", "Where La has a partly filled d or f shell, its levels are less sure, since r²SCAN misplaces such a shell. At a charge of −1 the extra electrons spread widely from each of the search's usual starting structures that settled in PBEsol, whose conduction band lies too low. So three distorted starting structures were relaxed again at a k-point where that band lies 1.17 eV higher. None gave a settled structure with those electrons localised in the gap. A DX centre isn't ruled out.", "O₂ is taken as no richer than at 1000 K and 1 bar, and all else is at 0 K. With the Fermi level less than 4.13 eV above the valence-band top its energy is below zero, so it would form until it had pushed the Fermi level back.", "Only the nearest neighbours are listed, so longer bonds may be left out. HSE06 often makes so wide a gap too narrow, by a few tenths of an eV or, in the widest, by over 2 eV, so levels may lie further from one edge or both than is given, and one just inside the true gap may be missed. The edges' error also passes into the formation energies of charged states, and of those with a shallow or localised carrier."], "on_the_method": {"known_error": "Twenty donors' levels were 0.15 eV from measured ones on average, but the seven deeper than 0.1 eV were 0.4 off and the worst 1.4; formation energies were 0.5 eV off for Schottky and Frenkel pairs, nearly all in halides, and a like calculation of neutral oxygen vacancies was 0.8 eV off."}}, "run_times": {"this_property": ["Our DFT code, r²SCAN single point (8 atoms, 5×5×5 k-mesh): 4 s on 4 vCPUs (Intel Xeon 6975P-C).", "Our DFT code, HSE06 single point (8 atoms, 54 k-points): 6 s on 16 vCPUs (Intel Xeon).", "Our DFT code, r²SCAN single point with band energies (8 atoms, 256 k-points, bands at 4 k-points): 6 s on 4 vCPUs (Intel Xeon 6975P-C).", "Our DFT code, r²SCAN DFPT Γ-point phonons, permittivity and Born charges with their ground state (8 atoms, 5×5×5 k-mesh, further k-points of its own for the field's response): 37 s on 4 vCPUs (Intel Xeon Platinum 8375C).", "pydefect, finite-size charge corrections, 9 runs: 2 to 3 s each on 4 vCPUs (AMD EPYC), summing to 24 s.", "Its runs, timed or not, include those on the perfect crystal, and any on an element, but not those behind its hull of competing phases."]}}